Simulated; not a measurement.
{"formula": "Y2Rh2Al", "space_group": "Immm", "property": "electric field gradients and quadrupole couplings", "method": {"name": "r²SCAN", "program": "dft", "known_error": "In our tests on 74 crystals, 83 quadrupole couplings of various elements lay typically 10% from the measured ones, and within 25% four times in five, though small ones can be far off."}, "notes": ["The gradients are for atoms at rest. Vzz is the tensor's principal value of largest size. A coupling is the size of eQVzz/h, for the isotope's tabulated quadrupole moment Q (Stone, IAEA, INDC(NDS)-0833, 2021)."], "caution": "Some of these results are doubtful; see the notes after them.", "structure": {"cell": {"a": 4.086, "b": 5.827, "c": 8.434}, "sites": [["Y", "4i", 0, 0, 0.3008], ["Rh", "4g", 0, 0.2548, 0], ["Al", "2b", 0, 0.5, 0.5]], "relaxed_in": "r²SCAN", "starting_structure": "a calculated one, made by putting other elements into a structure from the Materials Project or the Crystallography Open Database and relaxing it with the learned potential PET-OMat"}, "values": {"sites": {"Y": {"Vzz_1e21_V_per_m2": -4.89, "asymmetry": 0.46}, "Rh": {"Vzz_1e21_V_per_m2": -14.3, "asymmetry": 0.66}, "Al": {"Vzz_1e21_V_per_m2": 3.94, "asymmetry": 0.57, "Vzz_axis": "along c", "isotope": "27Al", "quadrupole_coupling_size_MHz": 14.0, "highest_NQR_line_MHz": 3.96}}}, "ground_state": {"method": "r²SCAN", "program": "dft", "energy_above_hull_meV_per_atom": 0, "magnetic_order": "none"}, "notes_on_the_results": {"notes": ["By Löwdin's projections, Al's p orbital along the axis of Vzz holds 0.71 electrons, and the two across it 0.80 each on average. These counts move charge from anions to cations, so they compare only between sites with like neighbours, and to about 0.03 electron. In our tests an imbalance of under 0.2 electron followed the gradient poorly.", "At Y and Rh, a coarser mesh of k-points may change the gradient by up to a quarter, or by 0.04 × 10²¹ V/m² where it is small."]}, "run_times": {"this_property": ["r²SCAN single point with electric field gradients (5 atoms, 4,000 k-points): 11 s on 16 vCPUs (AMD EPYC).", "r²SCAN single point with electric field gradients (5 atoms, 1,944 k-points): 21 s on 4 vCPUs (AMD EPYC).", "r²SCAN single point (5 atoms, 864 k-points): 19 s on 4 vCPUs (AMD EPYC).", "Together these used 5.6 vCPU-minutes."]}}